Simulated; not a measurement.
{"formula": "Mg3Ru3Ga2B", "space_group": "P-62m", "property": "optical response and colour of a metal", "method": {"name": "r²SCAN", "program": "dft", "known_error": "In our tests on 21 metals, its reflectance near 633 nm missed the measured one by 4 percentage points in the median, but by 19 to 28 in copper, TiN and AuAl₂, and in an earlier test by 38 in VN."}, "notes": ["The spectrum is that of independent particles, without local fields or spin–orbit coupling. The free electrons' damping isn't calculated, but taken as 0.1 eV. The transitions between bands are smeared by 0.1 eV, and their lifetimes, which would smooth peaks and dips, are left out.", "A reflectance is a flat surface's at normal incidence, and the colour is that of its mirror reflection in daylight. They and ε are means over polarisations. The film is free-standing and has that mean ε, and the sunlight is AM1.5G. The sphere is far smaller than the wavelength, and a value for a range is a mean over photon energy. The dip is the lowest clear local minimum from 390 to 750 nm, and its place is only rough.", "The lowest plasmon is taken as the first energy at which ε₁ rises through zero with an ε₂ under 2, or under 5 if that zero is sharp. The strongest peak of energy loss can lie far higher. Over 8 eV ε₁ often grazes zero, so the plasmon can be many eV wide, and another zero could have counted. Its energy hasn't been tested against measurement."], "structure": {"cell": {"a": 6.806, "c": 3.11}, "sites": [["Mg", "3f", 0.3712, 0, 0], ["Ru", "3g", 0.7513, 0, 0.5], ["Ga", "2d", "1/3", "2/3", 0.5], ["B", "1a", 0, 0, 0]], "relaxed_in": "r²SCAN", "starting_structure": "a calculated one from the Alexandria database"}, "values": {"unscreened_plasma_energy_of_free_electrons_eV": 3.04, "least_unscreened_plasma_energy_over_polarisations_eV": 2.64, "polarisation_of_plasmon_and_onset": "along c", "lowest_plasmon_eV": 18.83, "interband_onset_eV": null, "reflectance_percent": {"450 nm": 44, "550 nm": 49, "633 nm": 52, "650 nm": 53}, "permittivity_at_633_nm": {"ε1": 4.1, "ε2": 18}, "dip_in_reflectance": {"wavelength_nm": 440, "reflectance_percent": 43}, "interband_ε2": {"0.5 eV": 44, "0.75 eV": 54, "1 eV": 33, "1.25 eV": 20, "1.5 eV": 20, "2 eV": 17, "3 eV": 16, "5 eV": 7.6}, "colour_CIELAB": {"L*": 75, "a*": 1, "b*": 4, "C*": 4}, "sunlight_absorbed_by_an_opaque_piece_percent": 47, "daylight_through_a_10_nm_film_percent": 27, "width_of_hyperbolic_range_eV": 0.0, "absorption_of_a_small_sphere_in_water_um2_per_um3": {"400 to 700 nm": 12, "700 to 1350 nm": 4.6}, "mean_interband_ε2_from_800_to_2500_nm": 35}, "ground_state": {"method": "r²SCAN", "program": "dft", "energy_above_hull_meV_per_atom": 54, "magnetic_order": "none"}, "notes_on_the_results": {"notes": ["The free electrons' plasma energy is 3.04 eV (2.6 across c and 3.7 along c). The plasmon is given for light polarised along c, where the crystal conducts best. That polarisation's ε₁ first rises through zero at 0.90 eV, but with an ε₂ of 6.1 that is too damped to count as a plasmon. The lowest zero that is sharp, or has little loss, is the plasmon at 18.83 eV.", "Up to 8 eV, the mean ε₂ of the transitions between bands has local peaks of 54 at 0.7 eV and 20 at 3.4 eV. For light polarised along c, the ε₂ of the transitions between bands is already over 1 at 0.3 eV, the lowest energy that is looked at, so no onset is given. A clear window, in which it stays under 1 just above the plasmon, is looked for only where the plasmon lies under 5 eV.", "At 633 nm, by axis, ε is −2.4 + 20i across c and 17 + 13i along c. Depending on the polarisation, it reflects 56% across c and 44% along c, a contrast of 12 points.", "The absorption of a small sphere of it in water has no strong, clear peak between 0.5 and 5 eV, but rises to 70 μm² per μm³ by 5 eV. The sphere's plasmon needs ε₁ near −3.5 and a small ε₂.", "From 7.01 eV to 8 eV, the highest that is looked at, ε₁ is negative for one polarisation and positive for another, and that is the widest of several such stretches. But to count as hyperbolic it has to be larger in size than ε₂ in both, and no such range is 0.05 eV wide. Within that stretch it comes nearest at 7.92 eV, where ε is −2.0 + 4.8i across c and 1.8 + 5.0i along c."]}, "run_times": {"this_property": ["r²SCAN single point with independent-particle optics (9 atoms, 686 k-points, 110 bands, k·p interpolation between the k-points): 1.9 min on 4 vCPUs (AMD EPYC)."]}}